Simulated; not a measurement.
{"formula": "Zr6NiAl2", "space_group": "P-62m", "property": "optical response and colour of a metal", "method": {"name": "r²SCAN", "program": "dft", "known_error": "In our tests on 21 metals, its reflectance near 633 nm missed the measured one by 4 percentage points in the median, but by 19 to 28 in copper, TiN and AuAl₂, and in an earlier test by 38 in VN."}, "notes": ["The spectrum is that of independent particles, without local fields or spin–orbit coupling. The free electrons' damping isn't calculated, but taken as 0.1 eV. The transitions between bands are smeared by 0.1 eV, and their lifetimes, which would smooth peaks and dips, are left out.", "A reflectance is a flat surface's at normal incidence, and the colour is that of its mirror reflection in daylight. They and ε are means over polarisations. The film is free-standing and has that mean ε, and the sunlight is AM1.5G. The sphere is far smaller than the wavelength, and a value for a range is a mean over photon energy.", "The lowest plasmon is taken as the first energy at which ε₁ rises through zero with an ε₂ under 2, or under 5 if that zero is sharp. The strongest peak of energy loss can lie far higher. Over 8 eV ε₁ often grazes zero, so the plasmon can be many eV wide, and another zero could have counted. Its energy hasn't been tested against measurement."], "values": {"unscreened_plasma_energy_of_free_electrons_eV": 3.84, "least_unscreened_plasma_energy_over_polarisations_eV": 2.34, "polarisation_of_plasmon_and_onset": "along c", "lowest_plasmon_eV": 16.11, "interband_onset_eV": null, "reflectance_percent": {"450 nm": 52, "550 nm": 53, "633 nm": 58, "650 nm": 57}, "permittivity_at_633_nm": {"ε1": -0.2, "ε2": 26}, "interband_ε2": {"0.5 eV": 50, "0.75 eV": 36, "1 eV": 23, "1.25 eV": 22, "1.5 eV": 24, "2 eV": 25, "3 eV": 15, "5 eV": 8.8}, "plasmonic_quality_−ε1/ε2_at_633_nm": 0.01, "colour_CIELAB": {"L*": 79, "a*": 1, "b*": 2, "C*": 3}, "sunlight_absorbed_by_an_opaque_piece_percent": 42, "daylight_through_a_10_nm_film_percent": 22, "width_of_hyperbolic_range_eV": 0.0, "absorption_of_a_small_sphere_in_water_um2_per_um3": {"400 to 700 nm": 15, "700 to 1350 nm": 5.3}, "mean_interband_ε2_from_800_to_2500_nm": 29}, "structure": {"cell": {"a": 7.92, "c": 3.363}, "sites": [["Zr", "3f", 0.4023, 0, 0], ["Zr", "3g", 0.7471, 0, 0.5], ["Ni", "1a", 0, 0, 0], ["Al", "2d", "1/3", "2/3", 0.5]], "relaxed_in": "r²SCAN", "starting_structure": "a calculated one from the Materials Project"}, "ground_state": {"method": "r²SCAN", "program": "dft", "energy_above_hull_meV_per_atom": 6, "magnetic_order": "none"}, "notes_on_the_results": {"notes": ["The free electrons' plasma energy is 3.84 eV (2.3 across c and 5.8 along c). The plasmon is given for light polarised along c, where the crystal conducts best. That polarisation's ε₁ first rises through zero at 1.53 eV, but with an ε₂ of 21 that is too damped to count as a plasmon. The lowest zero that is sharp, or has little loss, is the plasmon at 16.11 eV.", "For light polarised along c, the ε₂ of the transitions between bands is already over 1 at 0.3 eV, the lowest energy that is looked at, so no onset is given. A clear window, in which it stays under 1 just above the plasmon, is looked for only where the plasmon lies under 5 eV.", "At 633 nm, by axis, ε is 1.3 + 24i across c and −3.2 + 30i along c. Depending on the polarisation, it reflects 56% across c and 62% along c, a contrast of 6 points.", "The absorption of a small sphere of it in water has no strong, clear peak between 0.5 and 5 eV, but rises to 61 μm² per μm³ by 5 eV. The sphere's plasmon needs ε₁ near −3.5 and a small ε₂.", "From 0.94 eV to 1.52 eV, ε₁ is negative for one polarisation and positive for another, and that is the widest of several such stretches. But to count as hyperbolic it has to be larger in size than ε₂ in both, and no such range is 0.05 eV wide. Within that stretch it comes nearest at 1.21 eV, where ε is 8.6 + 24i across c and −7.2 + 19i along c."]}, "run_times": {"this_property": ["r²SCAN single point with independent-particle optics (9 atoms, 468 k-points, 139 bands, k·p interpolation between the k-points): 97 s on 4 vCPUs (AMD EPYC)."]}}